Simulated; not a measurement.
{"formula": "CaPtGe2", "space_group": "Immm", "property": "orbital make-up of the electronic states", "method": {"name": "r²SCAN, with Löwdin's projections of the states", "program": "our DFT code", "known_error": "In our tests on 61 crystals, our DFT code and VASP agreed within 0.05 eV on a centre and 1 point on a share nine times in ten, but another choice of orbitals often changes a share by 10 to 60% of itself, and typically moves a centre by 0.1 eV, or by 0.3 for an early metal's d and 0.7 for a metal's p."}, "notes": ["Our DFT code projects the states on free atoms' orbitals, made orthogonal by Löwdin's method, and our own script averages over energy, so counts and shares are approximate.", "A shell's centre is the mean energy of the middle 80% of its filled states, over all its element's atoms, and its marks are the means around their 10% and 90% points. Its count includes its share of the bonds, so a formally empty shell has one too.", "Energies are from the Fermi level, and states are counted down to −12 eV, or −17 for Ge 4s and Ge 4p. A shell may have gaps between its marks, so its centre is a mean and needn't be a level. Weight in a distant band can pull a mark far out, and the centre too.", "Densities of states are of both spins, and are converged to about 5%, except beside narrow peaks and in dips. Those at the Fermi level are averaged over about 0.1 eV, so beside a steep edge they take in its tail.", "The rest of the states lies in shells that aren't named, such as most elements' outer s, or in no orbital, as between the atoms. Most metals' empty p shells aren't projected on, so their neighbours' counts and shares take in part of that weight.", "The empty d shell of Ca is projected on for the shares, and not for the counts.", "The d shell of Ca is wide enough to take in part of the neighbours' states, so its weight at the Fermi level can be too high.", "These states are calculated without spin–orbit coupling, which would split Pt 5d."], "caution": "The crystal's structure or ground state is in some doubt; see the notes after the results.", "structure": {"cell": {"a": 4.417, "b": 8.851, "c": 16.109}, "sites": [["Ca", "4g", 0, 0.247, 0], ["Ca", "4i", 0, 0, 0.2028], ["Pt", "8l", 0, 0.2505, 0.3517], ["Ge", "4i", 0, 0, 0.4229], ["Ge", "4j", 0.5, 0, 0.0748], ["Ge", "8l", 0, 0.3511, 0.1974]], "relaxed_in": "r²SCAN", "starting_structure": "a calculated one from the Materials Project"}, "values": {"filled_shells": {"Pt 5d": {"electrons_per_atom": 9.0, "centre_eV": -4.02, "lower_mark_eV": -5.8, "upper_mark_eV": -2.1}, "Ge 4s": {"electrons_per_atom": 1.5, "centre_eV": -8.76, "lower_mark_eV": -11.1, "upper_mark_eV": -2.7}, "Ge 4p": {"electrons_per_atom": 3.0, "centre_eV": -3.3, "lower_mark_eV": -7.1, "upper_mark_eV": -0.7}}, "states_at_the_fermi_level_per_eV_per_atom": 0.29, "mean_states_per_eV_per_atom_in_ranges_from_the_fermi_level": {"−1.5 to 0 eV": 0.44, "−0.3 to 0 eV": 0.28, "0 to 0.3 eV": 0.31, "0 to 1.5 eV": 0.29}, "shares_at_the_fermi_level_percent": {"Ge 4p": 50, "Ca 3d": 20, "Pt 5d": 17, "Ge 4s": 5, "the rest": 9}, "states_at_the_fermi_level_per_eV_per_atom_of_its_element": {"Ca 3d": 0.23, "Pt 5d": 0.19, "Ge 4s": 0.029, "Ge 4p": 0.29}}, "ground_state": {"method": "r²SCAN", "program": "our DFT code", "energy_above_hull_meV_per_atom": 0, "magnetic_order": "none"}, "notes_on_the_results": {"notes": ["Within 1.5 eV of the Fermi level the density of states, per eV and atom and averaged over about 0.1 eV, is highest (0.57) at −1.40 eV. Within 1.5 eV of the Fermi level it is lowest (0.24) at the upper end of that range.", "The remaining notes are on the crystal's structure and ground state.", "Learned potentials relaxed some other structures of this formula and put them higher, and DFT didn't calculate them, so one may still be lower."]}, "run_times": {"this_property": ["Our DFT code, r²SCAN single point with density of states, 2 runs (16 atoms, 8×8×8 k-mesh, 16×16×16 k-mesh for the density of states): 2.1 to 2.3 min each on 16 vCPUs (AMD EPYC).", "Of these, the runs added for the analysis of the shells (methods run: r²SCAN) used 33 vCPU-minutes.", "Of these, the runs added for the analysis of the Fermi level (methods run: r²SCAN) used 37 vCPU-minutes.", "A calculation may also rest on runs that weren't added for it."]}}